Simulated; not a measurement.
{"series": "Planar faults in Al (fcc)", "what_changes": "the fault", "about": "These values are gathered from the members' own records, and the series may have further members that aren't given here. A pair of members is compared in the methods that have both. The methods disagree on it if two put it in opposite orders, each by more than any stated margin, and it's otherwise too close to tell if one is within that margin. Signs are counted likewise. A percentage is null where the mean size is within the margin. Agreement between methods doesn't show that they're right.", "quantities": [{"quantity": "the specific resistance at 300 K, in fΩ m²", "methods_and_checks": ["Plane-wave DFT, of a sharp fault that r²SCAN relaxed. A resistance is from the Landauer transmission, and leaves out the perfect crystals' ballistic one. This method missed its lab check. Aluminium's coherent twin resisted 9 times as much as in its one measurement, in each of two programs. Stacking faults in Al and Au differed from uncertain measurements by a factor of 1.5 on average. These energies haven't been compared with measurements."], "members": [{"member": "extrinsic stacking fault on (1 1 1), with the vector 1/6[1 1 -2] on each of two planes", "r²SCAN": 0.131, "PBEsol": 0.117, "LAK": 0.13}, {"member": "intrinsic stacking fault on (1 1 1), with the vector 1/6[1 1 -2]", "r²SCAN": 0.109, "PBEsol": 0.106, "LAK": 0.106}], "agreement": {"margin": 0.004, "all methods": {"on_each_member's_sign": {"agree": 2, "disagree": 0}, "on_each_pair's_order": {"agree": 1, "disagree": 0}}, "PBEsol against r²SCAN": {"on_each_member's_sign": {"agree": 2, "disagree": 0}, "on_each_pair's_order": {"agree": 1, "disagree": 0}, "mean_difference": -0.0085, "mean_absolute_difference_as_percent_of_the_mean_size": 7.1, "mean_absolute_difference_in_changes_between_members_as_percent_of_their_mean_size": 50.0}, "LAK against r²SCAN": {"on_each_member's_sign": {"agree": 2, "disagree": 0}, "on_each_pair's_order": {"agree": 1, "disagree": 0}, "mean_difference": -0.002, "mean_absolute_difference_as_percent_of_the_mean_size": 1.7, "mean_absolute_difference_in_changes_between_members_as_percent_of_their_mean_size": 9.1}}}, {"quantity": "the energy, in J/m²", "methods_and_checks": ["Plane-wave DFT, of a sharp fault that r²SCAN relaxed. A resistance is from the Landauer transmission, and leaves out the perfect crystals' ballistic one. This method missed its lab check. Aluminium's coherent twin resisted 9 times as much as in its one measurement, in each of two programs. Stacking faults in Al and Au differed from uncertain measurements by a factor of 1.5 on average. These energies haven't been compared with measurements."], "members": [{"member": "extrinsic stacking fault on (1 1 1), with the vector 1/6[1 1 -2] on each of two planes", "r²SCAN": 0.138, "PBEsol": 0.115, "RPBE": 0.109}, {"member": "intrinsic stacking fault on (1 1 1), with the vector 1/6[1 1 -2]", "r²SCAN": 0.15, "PBEsol": 0.122, "RPBE": 0.115}], "agreement": {"margin": 0.02, "all methods": {"on_each_member's_sign": {"agree": 2, "disagree": 0}, "on_each_pair's_order": {"agree": 0, "disagree": 0, "too_close_to_tell": 1}}, "PBEsol against r²SCAN": {"on_each_member's_sign": {"agree": 2, "disagree": 0}, "on_each_pair's_order": {"agree": 0, "disagree": 0, "too_close_to_tell": 1}, "mean_difference": -0.0255, "mean_absolute_difference_as_percent_of_the_mean_size": 17.7, "mean_absolute_difference_in_changes_between_members_as_percent_of_their_mean_size": null}, "RPBE against r²SCAN": {"on_each_member's_sign": {"agree": 2, "disagree": 0}, "on_each_pair's_order": {"agree": 0, "disagree": 0, "too_close_to_tell": 1}, "mean_difference": -0.032, "mean_absolute_difference_as_percent_of_the_mean_size": 22.2, "mean_absolute_difference_in_changes_between_members_as_percent_of_their_mean_size": null}}}]}